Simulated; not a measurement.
{"formula": "Cu3TiTe2S2", "space_group": "Cmm2", "property": "optical response and colour of a metal", "method": {"name": "r²SCAN", "program": "dft", "known_error": "In our tests on 21 metals, its reflectance near 633 nm missed the measured one by 4 percentage points in the median, but by 19 to 28 in copper, TiN and AuAl₂, and in an earlier test by 38 in VN."}, "notes": ["The spectrum is that of independent particles, without local fields or spin–orbit coupling. The free electrons' damping isn't calculated, but taken as 0.1 eV. The transitions between bands are smeared by 0.1 eV, and their lifetimes, which would smooth peaks and dips, are left out.", "A reflectance is a flat surface's at normal incidence, and the colour is that of its mirror reflection in daylight. They and ε are means over polarisations. The film is free-standing and has that mean ε, and the sunlight is AM1.5G. The sphere is far smaller than the wavelength, and a value for a range is a mean over photon energy. The dip is the lowest clear local minimum from 390 to 750 nm, and its place is only rough.", "r²SCAN puts the filled d bands of Cu too high, so any transitions from them begin too low, in a true metal by some tenths of an eV.", "The lowest plasmon is taken as the first energy at which ε₁ rises through zero with an ε₂ under 2, or under 5 if that zero is sharp. The strongest peak of energy loss can lie far higher. Over 8 eV ε₁ often grazes zero, so the plasmon can be many eV wide, and another zero could have counted. Its energy hasn't been tested against measurement."], "structure": {"cell": {"a": 8.092, "b": 7.85, "c": 5.738}, "sites": [["Cu", "2a", 0, 0, 0], ["Cu", "4c", 0.25, 0.25, 0.4524], ["Ti", "2a", 0, 0, 0.4895], ["Te", "4d", 0.2665, 0, 0.7523], ["S", "4e", 0, 0.2305, 0.2518]], "relaxed_in": "r²SCAN", "starting_structure": "a calculated one, made by putting other elements into a structure from the Materials Project or the Crystallography Open Database and relaxing it with the learned potential PET-OMat"}, "values": {"unscreened_plasma_energy_of_free_electrons_eV": 2.24, "least_unscreened_plasma_energy_over_polarisations_eV": 1.09, "polarisation_of_plasmon_and_onset": "along b", "lowest_plasmon_eV": 17.44, "interband_onset_eV": null, "reflectance_percent": {"450 nm": 33, "550 nm": 33, "633 nm": 24, "650 nm": 22}, "permittivity_at_633_nm": {"ε1": 9.2, "ε2": 0.77}, "dip_in_reflectance": {"wavelength_nm": 690, "reflectance_percent": 19}, "interband_ε2": {"0.5 eV": 7.6, "0.75 eV": 3.8, "1 eV": 3.0, "1.25 eV": 2.2, "1.5 eV": 2.8, "2 eV": 0.95, "3 eV": 8.0, "5 eV": 4.6}, "colour_CIELAB": {"L*": 63, "a*": -9, "b*": -2, "C*": 9}, "sunlight_absorbed_by_an_opaque_piece_percent": 68, "daylight_through_a_10_nm_film_percent": 53, "width_of_hyperbolic_range_eV": 0.67, "absorption_of_a_small_sphere_in_water_um2_per_um3": {"400 to 700 nm": 9.3, "700 to 1350 nm": 9.2}, "mean_interband_ε2_from_800_to_2500_nm": 3.4}, "ground_state": {"method": "r²SCAN", "program": "dft", "energy_above_hull_meV_per_atom": 62, "magnetic_order": "none"}, "notes_on_the_results": {"notes": ["The free electrons' plasma energy is 2.24 eV (1.1 along a, 3.5 along b and 1.2 along c). The plasmon is given for light polarised along b, where the crystal conducts best. That polarisation's ε₁ first rises through zero at 1.62 eV, but with an ε₂ of 2.4 that is too damped to count as a plasmon. With such a loss a zero counts only if its width is under a fifth of its energy, and this one's width is 0.57 eV. The lowest zero that is sharp, or has little loss, is the plasmon at 17.44 eV.", "Up to 8 eV, the mean ε₂ of the transitions between bands has local peaks of 9.6 at 3.5 eV and 6.6 at 6.9 eV. For light polarised along b, the ε₂ of the transitions between bands is already over 1 at 0.3 eV, the lowest energy that is looked at, so no onset is given. But it falls under 1 higher up. Counting only energies below 5 eV, it stays there longest from 1.79 eV, and that stretch ends at 2.05 eV. A clear window, in which it stays under 1 just above the plasmon, is looked for only where the plasmon lies under 5 eV.", "At 633 nm, by axis, ε is 12 + 0.75i along a, 4.3 + 0.71i along b and 11 + 0.86i along c. Depending on the polarisation, it reflects 31% along a, 13% along b and 28% along c, a contrast of 19 points by the unrounded values.", "Between 0.5 and 5 eV, a small sphere of it in water absorbs with its most prominent peak at 4.28 eV, where its cross-section for each volume is 42 μm² per μm³ and ε is 0.72 + 5.4i for the polarisation that absorbs most. The sphere's plasmon needs ε₁ near −3.5 and a small ε₂.", "From 0.55 eV to 1.22 eV the crystal is hyperbolic: ε₁ is negative for one polarisation and positive for another, and in both larger in size than ε₂. The loss matters least at 0.68 eV, where ε is 5.7 + 2.4i along a, −26 + 13i along b and 4.8 + 2.2i along c. Its lower end is set by the positive ε₁, and just beyond it ε is 2.9 + 3.2i along a. Its upper end is set by the negative ε₁, and just beyond it ε is −3.6 + 3.7i along b."]}, "run_times": {"this_property": ["r²SCAN single point with independent-particle optics (8 atoms, 320 k-points, 80-point k-mesh for the optics, 114 bands, k·p interpolation between the k-points): 85 s on 4 vCPUs (AMD EPYC)."]}}